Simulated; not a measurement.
{"formula": "Rb2TlInSe4", "space_group": "I-4", "property": "band gap", "method": {"name": "HSE06, without phonons or spin–orbit coupling, but for the values that name the coupling", "program": "dft", "known_error": "In our tests on 150 semiconductors to which it gave 1 to 4 eV, HSE06 missed the measured gap by 0.3 eV on average, and was up to about 1 eV too narrow in ionic ones."}, "notes": ["The change that spin–orbit coupling makes to the gap is from HSE06 made self-consistent with it."], "structure": {"cell": {"a": 7.829, "c": 8.754}, "sites": [["Rb", "2a", 0, 0, 0], ["Rb", "2c", 0, 0.5, 0.25], ["Tl", "2b", 0, 0, 0.5], ["In", "2d", 0, 0.5, 0.75], ["Se", "8g", 0.1737, 0.2551, 0.627]], "relaxed_in": "r²SCAN+rVV10", "starting_structure": "a calculated one from the Alexandria database"}, "values": {"band_gap_eV": 1.63, "gap_type": "direct", "valence_top_at": "Γ", "conduction_bottom_at": "Γ", "least_direct_gap_eV": 1.63, "band_gap_with_spin_orbit_eV": 1.6, "least_direct_gap_with_spin_orbit_eV": 1.6}, "ground_state": {"method": "r²SCAN+rVV10", "program": "dft", "energy_above_hull_meV_per_atom": 53, "band_gap_eV": 1.2, "band_gap_with_spin_orbit_eV": 1.18, "magnetic_order": "none"}, "run_times": {"this_property": ["HSE06 single point, 2 runs (8 atoms): 14 s (16 k-points) and 20 s (4×4×4 k-mesh) on 16 vCPUs (Intel Xeon).", "HSE06+SOC single point (8 atoms, 16 k-points): 52 s on 16 vCPUs (AMD EPYC).", "Together these used 23 vCPU-minutes."]}}